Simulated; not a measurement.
{"formula": "LaCuO2", "space_group": "R-3m", "property": "relaxed structure and ground state", "method": {"name": "optB86b-vdW", "program": "VASP 6.6.1", "in_general": "The crystal is relaxed with density functional theory in VASP, a plane-wave PAW code, using optB86b-vdW, a nonlocal van der Waals functional, with spin. DFT starts from a learned potential's guess (PET-MAD or PET-OMat) where that lies near the starting structure, and from the starting structure too where the guess goes far. A few collinear magnetic orders are tried wherever a moment survives, and the relaxation keeps the starting symmetry unless such an order lowers it. All this is at 0 K, for perfectly ordered crystals, without zero-point energy, spin–orbit coupling or a Hubbard U. VASP gives the energies, forces and stresses, and our own optimiser moves the atoms and the cell, with the stress corrected for the finite cutoff."}, "values": {"volume_Å3_per_atom": 18.03, "density_g_per_cm3": 5.4, "formation_energy_eV_per_atom": -2.43, "band_gap_eV": 2.53, "least_direct_gap_eV": 2.53, "magnetic_order": "none"}, "structure": {"cell": {"a": 3.837, "c": 16.966}, "sites": [["La", "3a", 0, 0, 0], ["Cu", "3b", 0, 0, 0.5], ["O", "6c", 0, 0, 0.3934]], "relaxed_in": "optB86b-vdW", "starting_structure": "a measured one from the Crystallography Open Database", "before_relaxation": {"space_group": "R-3m", "cell": {"a": 3.83, "c": 17.1}, "sites": [["La", "3a", 0, 0, 0], ["Cu", "3b", 0, 0, 0.5], ["O", "6c", 0, 0, 0.392]]}}, "measured": ["Measured at an unlisted temperature: a = 3.830 Å and c = 17.100 Å (Haas and Kordes, Zeitschrift für Kristallographie 129, 259, 1969; COD 9008169). The relaxed volume is 0.4% smaller. In the measured cell, the relaxed fractional coordinates put every atom within 0.03 Å of its measured place."], "notes_on_the_results": {"notes": ["Relaxed LaCuO₂: space group R-3m, 4 atoms in the primitive cell, 18.03 Å³ per atom, 5.40 g/cm³", "Neighbours: La has 6 O at 2.44 Å. Cu has 2 O at 1.81 Å (180° apart). O has 1 Cu at 1.81 Å and 3 La at 2.44 Å. The shortest La–Cu distance is 3.59 Å, La–La 3.84 Å and Cu–Cu 3.84 Å.", "Formation energy: −2.430 eV per atom, from double hcp La (space group P6_3/mmc), fcc Cu (space group Fm-3m) and O₂ molecules.", "Magnetism: no moments survive from a start with parallel spins.", "Band gap (optB86b-vdW): 2.53 eV, direct, at the zone-boundary point k = (0.5, 0, 0.5). The valence bands are as high at the zone-boundary point k = (0, 0, 1.5), to within 0.01 eV. Here k is in the reciprocal axes of the conventional cell."]}, "run_times": {"this_calculation": ["VASP, optB86b-vdW single point, 2 runs (4 atoms): 28 s (108 k-points, spin-polarised, light settings) and 55 s (320 k-points) on 16 vCPUs.", "The learned potential PET-OMat, finite-difference Hessian to precondition DFT's relaxation (4 atoms): 5 s on 4 vCPUs (AMD EPYC).", "VASP, optB86b-vdW relaxation (4 atoms, 108 k-points, 3 steps): 46 s on 16 vCPUs (AMD EPYC).", "VASP, optB86b-vdW single point with band energies (4 atoms, 196 k-points, bands at 108 k-points): 42 s on 16 vCPUs (Intel Xeon).", "Together these used 46 vCPU-minutes."]}}